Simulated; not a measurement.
{"formula": "Ag6Zn5", "space_group": "C2/m", "property": "relaxed structure and formation energy", "method": {"name": "r²SCAN", "program": "dft", "known_error": "On alloys and other crystals with few anions or none in our tests, it missed measured formation enthalpies by 0.05 eV per atom and volumes by 1.5% on average. Its competing phases and elements may have used any of our builds. Put on one zero, their energies agreed within 0.13 meV per atom in nine of ten, but about one magnetic run in fifty ended in another state."}, "notes": ["The hull is built from a list of measured and predicted phases of these elements, in the same method. Most of those were relaxed by a learned potential and then loosely by DFT, which in a few left the potential's cell as it was.", "In our tests the cohesive energies of 22 transition metals missed by 0.4 eV per atom on average, and a compound carries its elements' errors in proportion.", "The states at the Fermi level are averaged over about 0.1 eV.", "A label such as Ag1 counts that element's sites, in the structure's order.", "The formation energy is relative to fcc Ag and hcp Zn.", "Our list of phases has no other structure of this formula, so none was compared."], "structure": {"cell": {"a": 8.077, "b": 10.376, "c": 4.701, "beta": 115.19}, "sites": [["Ag", "4i", 0.309, 0, 0.8719], ["Ag", "8j", 0.1913, 0.3538, 0.6346], ["Zn", "2a", 0, 0, 0], ["Zn", "4g", 0, 0.2726, 0], ["Zn", "4h", 0, 0.1299, 0.5]], "relaxed_in": "r²SCAN", "before_relaxation": {"source": "a calculated one from the Alexandria database", "space_group": "C2/m", "cell": {"a": 7.883, "b": 10.187, "c": 4.952, "beta": 110.82}, "sites": [["Ag", "4i", 0.3096, 0, 0.8522], ["Ag", "8j", 0.1908, 0.3547, 0.6507], ["Zn", "2a", 0, 0, 0], ["Zn", "4g", 0, 0.2683, 0], ["Zn", "4h", 0, 0.1273, 0.5]]}}, "values": {"formation_energy_eV_per_atom": 0.01, "energy_above_hull_meV_per_atom": 56, "cohesive_energy_eV_per_atom": 2.22, "band_gap_eV": 0.0, "states_at_fermi_level_per_eV_per_atom": 0.25, "unenhanced_sommerfeld_coefficient_mJ_per_K2_per_mol_of_atoms": 0.59, "density_g_per_cm3": 9.08, "volume_Å3_per_atom": 16.2, "magnetic_order": "none", "dimensions_of_bonding": 3, "is_polar": false, "nearest_neighbours_Å": {"Ag–Zn": 2.69, "Zn–Zn": 2.7}, "neighbours": {"Ag1": "5 Zn (2 at 2.72, 2 at 2.74 and 1 at 2.81 Å) and 5 Ag (2 at 2.77, 1 at 2.79 and 2 at 2.82 Å)", "Ag2": "6 Zn at 2.69 to 2.88 Å and 5 Ag at 2.77 to 3.03 Å", "Zn1": "6 Zn (4 at 2.71 and 2 at 2.83 Å) and 6 Ag (4 at 2.80 and 2 at 2.81 Å) [cuboctahedron]", "Zn2": "8 Ag at 2.69 to 2.88 Å and 3 Zn (2 at 2.78 and 1 at 2.83 Å)", "Zn3": "5 Zn (1 at 2.70, 2 at 2.71 and 2 at 2.78 Å) and 6 Ag (2 at 2.71, 2 at 2.72 and 2 at 2.83 Å)"}, "lowest_mixture_of_other_formulas": [{"formula": "Ag6Zn7", "space_group": "R-3m", "share_of_atoms": 0.591, "formation_energy_eV_per_atom": -0.052, "structure_is_from": "Alexandria"}, {"formula": "Ag2Zn", "space_group": "P-62m", "share_of_atoms": 0.409, "formation_energy_eV_per_atom": -0.038, "structure_is_from": "Alexandria"}], "energy_above_that_mixture_meV_per_atom": 56}, "notes_on_the_results": {"notes": ["DFT reaches this structure both by itself and after a learned potential has taken the relaxation's first steps. No distortion of lower symmetry was looked for, except any that an order of spins or orbitals brings, so the crystal may be unstable against one.", "No lower state came from starting with parallel spins."]}, "run_times": {"relaxation_and_ground_state": ["The learned potential PET-MAD, first guess at the structure, which DFT may not use (11 atoms): 11 s on 4 vCPUs (Intel Xeon).", "r²SCAN single point, 3 runs (11 atoms): from 17 s (60 k-points, spin-polarised) to 22 s (200 k-points, light settings) on 4 vCPUs (Intel Xeon), summing to 57 s.", "r²SCAN single point, 3 runs (11 atoms): from 14 s (200 k-points, spin-polarised, light settings) to 22 s (528 k-points) on 16 vCPUs (Intel Xeon), summing to 53 s.", "r²SCAN relaxation, 4 runs (11 atoms): from 18 s (245 k-points, 5 steps) to 30 s (245 k-points, 6 steps) on 16 vCPUs (Intel Xeon), summing to 97 s.", "r²SCAN single point with band energies (11 atoms, 288 k-points, bands at 374 k-points): 9 s on 16 vCPUs (AMD EPYC).", "Together these used 47 vCPU-minutes."]}}